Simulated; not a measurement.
{"formula": "La6CoNiAg2", "space_group": "R-3", "property": "orbital make-up of the electronic states", "method": {"name": "r²SCAN, with Löwdin's projections of the states", "program": "our DFT code", "known_error": "In our tests on 61 crystals, our DFT code and VASP agreed within 0.05 eV on a centre and 1 point on a share nine times in ten, but another choice of orbitals often changes a share by 10 to 60% of itself, and typically moves a centre by 0.1 eV, or by 0.3 for an early metal's d and 0.7 for a metal's p."}, "notes": ["Our DFT code projects the states on free atoms' orbitals, made orthogonal by Löwdin's method, and our own script averages over energy, so counts and shares are approximate.", "A shell's centre is the mean energy of the middle 80% of its filled states, over all its element's atoms, and its marks are the means around their 10% and 90% points. Its count includes its share of the bonds, so a formally empty shell has one too.", "Energies are from the Fermi level, and states are counted down to −12 eV, or −17 for La 5d. A shell may have gaps between its marks, so its centre is a mean and needn't be a level. Weight in a distant band can pull a mark far out, and the centre too.", "Densities of states are of both spins, and are converged to about 5%, except beside narrow peaks and in dips. Those at the Fermi level are averaged over about 0.1 eV, so beside a steep edge they take in its tail.", "The rest of the states lies in shells that aren't named, such as most elements' outer s, or in no orbital, as between the atoms. Most metals' empty p shells aren't projected on, so their neighbours' counts and shares take in part of that weight.", "The d shell of La is wide enough to take in part of the neighbours' states, so its weight in the filled states and at the Fermi level can be too high.", "The f shell of La is empty in the free atom, so its count is mixed in from other states, and its weight in the filled states and at the Fermi level depends much on the projection.", "The remaining notes are on the crystal's structure and ground state.", "r²SCAN puts the magnetic metals Cr, Fe and Co too low in energy beside many of their compounds, so one that has been made can seem unstable, most of all where that element is among its competing phases."], "values": {"filled_shells": {"La 5d": {"electrons_per_atom": 2.3, "centre_eV": -1.61, "lower_mark_eV": -3.4, "upper_mark_eV": -0.2}, "La 4f": {"electrons_per_atom": 0.2, "centre_eV": -1.5, "lower_mark_eV": -3.3, "upper_mark_eV": -0.2}, "Co 3d": {"electrons_per_atom": 7.9, "centre_eV": -2.0, "lower_mark_eV": -2.5, "upper_mark_eV": -1.4}, "Ni 3d": {"electrons_per_atom": 8.8, "centre_eV": -2.55, "lower_mark_eV": -2.9, "upper_mark_eV": -1.9}, "Ag 4d": {"electrons_per_atom": 9.7, "centre_eV": -4.96, "lower_mark_eV": -5.1, "upper_mark_eV": -4.8}}, "states_at_the_fermi_level_per_eV_per_atom": 1.06, "mean_states_per_eV_per_atom_in_ranges_from_the_fermi_level": {"−1.5 to 0 eV": 0.74, "−0.3 to 0 eV": 0.87, "0 to 0.3 eV": 1.21, "0 to 1.5 eV": 1.32}, "shares_at_the_fermi_level_percent": {"La 5d": 69, "La 4f": 7, "Co 3d": 4, "Ni 3d": 3, "Ag 4d": 1, "the rest": 17}, "states_at_the_fermi_level_per_eV_per_atom_of_its_element": {"La 5d": 1.22, "La 4f": 0.12, "Co 3d": 0.38, "Ni 3d": 0.31, "Ag 4d": 0.046}}, "structure": {"cell": {"a": 7.684, "c": 17.44}, "sites": [["La", "18f", 0.0064, 0.407, 0.7496], ["Co", "3a", 0, 0, 0], ["Ni", "3b", 0, 0, 0.5], ["Ag", "6c", 0, 0, 0.2507]], "relaxed_in": "r²SCAN", "starting_structure": "a calculated one from the Alexandria database"}, "ground_state": {"method": "r²SCAN", "program": "our DFT code", "energy_above_hull_meV_per_atom": 86, "magnetic_order": "none"}, "notes_on_the_results": {"notes": ["Within 1.5 eV of the Fermi level the density of states, per eV and atom and averaged over about 0.1 eV, is highest (1.65) at +1.00 eV. Within 1.5 eV of the Fermi level it is lowest (0.42) at −1.40 eV."]}, "run_times": {"this_property": ["Our DFT code, r²SCAN single point with density of states (10 atoms, 6×6×6 k-mesh, 11×11×11 k-mesh for the density of states): 32 s on 16 vCPUs (AMD EPYC)."]}}